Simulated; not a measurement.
{"formula": "NaNpP2O7", "space_group": "C2", "property": "band gap", "method": {"name": "HSE06, without phonons or spin–orbit coupling", "program": "dft", "known_error": "We have no test on such magnets, and in our tests on four magnetic dioxides of actinides HSE06 missed the measured gap by 0.3 eV on average."}, "notes": ["The least direct gap is taken within one spin.", "Spin–orbit coupling, which is left out, splits a partly filled f shell, and may change this gap markedly.", "Coordinates of k are in the reciprocal axes of the conventional cell.", "The remaining notes are on the crystal's structure and ground state.", "A partly filled 5f shell has several states in r²SCAN, and a calculation can end in one that is up to 0.1 eV per atom above the lowest, with another gap and another ranking of the magnetic orders.", "The ground state's moments on neptunium are the spins alone, without the orbital moments that spin–orbit coupling brings. The real moments on neptunium, and their order, may be quite different, or they may vanish.", "r²SCAN puts the filled 5f levels of neptunium too high and the empty ones too low, so the real gap may be much wider than r²SCAN's, as it was by 1.5 to 2 eV in our tests of three dioxides.", "r²SCAN can choose the wrong magnetic order, or give one to a crystal that really has none."], "caution": "The crystal's structure or ground state is in some doubt; see the notes after the results.", "values": {"band_gap_eV": 3.24, "gap_type": "indirect", "valence_top_at": "zone-boundary point k = (0, 1, 0)", "conduction_bottom_at": "Γ", "least_direct_gap_eV": 3.29, "least_direct_gap_at": "Γ", "band_gap_with_spin_orbit_eV": null}, "structure": {"cell": {"a": 7.037, "b": 9.415, "c": 4.767, "beta": 101.94}, "sites": [["Na", "2a", 0, 0, 0], ["Np", "2a", 0, 0.617, 0], ["P", "4c", 0.2037, 0.2959, 0.4224], ["O", "2b", 0, 0.2518, 0.5], ["O", "4c", 0.1517, 0.8097, 0.2942], ["O", "4c", 0.1821, 0.4344, 0.2567], ["O", "4c", 0.2456, 0.1695, 0.244]], "relaxed_in": "r²SCAN", "starting_structure": "a calculated one from the Alexandria database"}, "ground_state": {"method": "r²SCAN", "program": "dft", "energy_above_hull_meV_per_atom": 61, "band_gap_eV": 1.75, "band_gap_with_spin_orbit_eV": 1.42, "magnetic_order": "ferromagnetic", "kind_of_order_is_decided_in_this_method": false}, "notes_on_the_results": {"notes": ["Both edges belong to the majority spin.", "HSE06 with spin–orbit coupling isn't set up here for magnets. The change that the coupling makes in r²SCAN would leave a gap of 2.91 eV, but what it does to this partly filled shell there needn't hold in HSE06.", "The remaining notes are on the crystal's structure and ground state.", "The magnetic order is undecided, since the lowest states are too close to rank with confidence.", "The gap depends on the order: in r²SCAN and on the same k-points, another state, with opposed spins and no net moment, has a gap that is 0.07 eV wider.", "A run with spin–orbit coupling can settle in several states, so it was started both afresh and from the saved density of a run without the coupling. The start from the density gives the values with the coupling, since it ended 29 meV per Np atom below the fresh start, which had a gap of 1.59 eV. These starts can't rule out a still lower state. Each run that read the density was on the DFT code, and its time includes a repeat of the run that saved it."]}, "run_times": {"this_property": ["HSE06 single point with band energies, 2 runs (11 atoms, 54 k-points, bands at 6 k-points, spin-polarised): 2.7 to 5.2 min each on 16 vCPUs (Intel Xeon).", "PBEsol+U single point, 2 runs (11 atoms, 16 k-points, spin-polarised): 6 to 85 s each on 4 vCPUs (Intel Xeon).", "PBEsol+U search for the lowest filling of the orbitals (11 atoms, 16 k-points, spin-polarised, light settings): 82 s on 4 vCPUs (Intel Xeon).", "Together these used 2.3 vCPU-hours."]}}